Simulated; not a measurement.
{"formula": "Pd5SnTe", "space_group": "P4/mmm", "property": "plasma frequency and Fermi velocity", "method": {"name": "r²SCAN", "program": "The DFT code and BoltzTraP2 26.3.1", "known_error": "In our tests on 28 metals, its plasma frequencies missed the measured ones by 13% in the median and were mostly too high, most of all in the magnets Fe and FeSn, at 1.7 and 2.6 times the measured."}, "notes": ["BoltzTraP2 interpolated the bands from 390 irreducible k-points. The sums over the Fermi surface are at 300 K, without spin–orbit coupling. The plasma frequency is Drude's, unscreened. All electrons are taken to have one mean free path λ, which isn't calculated. Correlations that make electrons heavier are left out."], "structure": {"cell": {"a": 4.157, "c": 7.162}, "sites": [["Pd", "1a", 0, 0, 0], ["Pd", "4i", 0, 0.5, 0.2625], ["Sn", "1c", 0.5, 0.5, 0], ["Te", "1b", 0, 0, 0.5]], "relaxed_in": "r²SCAN", "starting_structure": "a calculated one from the Alexandria database"}, "values": {"plasma_frequency_eV": 4.88, "rms_fermi_velocity_1e5_m_per_s": 5.28, "resistivity_times_mean_free_path_1e-16_ohm_m2": 11.5, "lowest_plasma_frequency_eV": 4.86, "highest_plasma_frequency_eV": 4.91, "resistivity_times_mean_free_path_along_best_axis_1e-16_ohm_m2": 11.1, "resistivity_times_mean_free_path_along_worst_axis_1e-16_ohm_m2": 12.5}, "ground_state": {"method": "r²SCAN", "program": "dft", "energy_above_hull_meV_per_atom": 38, "magnetic_order": "none"}, "notes_on_the_results": {"notes": ["The plasma frequency is 4.86 eV in the ab plane and 4.91 along c, with a root mean square of 4.88. On their own k-mesh, these sums have 0.58 states per eV and atom at the Fermi level.", "The resistivity times λ is 11.1 × 10⁻¹⁶ Ω m² in the ab plane and 12.5 along c, with a harmonic mean of 11.5."]}, "run_times": {"this_property": ["r²SCAN single point with band energies, 2 runs (7 atoms, 384 k-points): 15 s (bands at 72 k-points) and 16 s (bands at 168 k-points) on 4 vCPUs (AMD EPYC).", "r²SCAN single point with band energies, 3 runs (7 atoms, 384 k-points): from 9 s (bands at 390 k-points) to 13 s (bands at 320 k-points) on 16 vCPUs (AMD EPYC), summing to 34 s.", "BoltzTraP2, band interpolation and Boltzmann transport, 3 runs (7 atoms, 5 bands): from 7 s (168 irreducible k-points) to 8 s (390 irreducible k-points) on 4 vCPUs (AMD EPYC), summing to 23 s.", "Together these used 13 vCPU-minutes."]}}